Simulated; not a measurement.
{"property": "formation energy and charge levels of a defect in a 2D semiconductor or insulator", "host": "monolayer MoS₂ (2H) under 4% biaxial tension", "formula": "MoS2", "defect": "the atoms of CH on a site of S", "symbol": "CH_S", "series": ["Groups on a site of S, in monolayer MoS₂ under 4% biaxial tension, with what is put in changing", "CH_S in monolayer MoS₂, with the biaxial strain changing"], "method": "Plane-wave PAW DFT in our DFT code, on a free-standing monolayer that repeats only in its plane, with no symmetry and no vibrations. r²SCAN+rVV10 made 72 rough relaxations in a cell of 48 sites at one k-point, from different sites, remade bonds, random moves and net spins, and from the lowest neutral shapes among 120 relaxations in a learned potential. The search had no starts from the learned potential PET-MAD. In 3,051 other cases its starts gave a neutral form over 0.1 eV (4% of a typical gap) below the other first starts' in 1.0%, and such a form of another defect in 2.4%. That test covered only neutral states. r²SCAN+rVV10 relaxed the lowest few at each charge in the main cell of 108 sites at Γ, and HSE06, which has no dispersion here, relaxed the lowest few of those, and each charge's shape at the next. r²SCAN+rVV10 also tried HSE06's lowest. rev-vdW-DF2 relaxed only r²SCAN+rVV10's lowest, or failing that HSE06's. Each of these three functionals has its own lattice, which is strained and held. Forces were brought under 0.025 eV/Å. The charges from −2 to +2 were tried. The screened hybrid is a single point on HSE06's structure. It is r²SCAN with a share of exact exchange that follows the sheet's calculated screening, from 5% at short range to 100% at long range. Spin–orbit coupling is only in the values that name it, which are single points with any moment along the normal. Each listed charge's lowest state in the main cell was tested by our DFT code's search for lower electronic states. A charged cell is corrected to a lone defect by our own form of the dielectric-slab correction (after Komsa and others, Phys. Rev. X 4, 031044), with r²SCAN+rVV10's static polarisabilities and the far atoms' potentials.", "lab_check_and_known_error": "This kind missed its lab check for levels, sites and ionisation energies, and passed it for the type of doping. The levels were measured by tunnelling in Mo and W dichalcogenides on substrates, while these sheets are free, and are themselves uncertain by 0.1 to 0.35 eV. With spin–orbit shifts added, HSE06's one-electron levels missed 21 measured depths by 0.30 eV on average (14% of the gap, against a mark of 10%), mostly by being shallower, and ordered 87% of clearly different pairs rightly. Its charge transition levels missed 12 by 0.29 eV (15%), the screened hybrid's by 0.27 (14%), and both ordered only 55% rightly. HSE06 had the measured type of doping in 24 of 26 cases, and the site, shape or spin in 10 of 14, some of them measured on thicker crystals, and two hosts' ionisation energies missed by 3% on average. Before doubtful measurements were set aside those were 25 of 29, 10 of 15 and, for three hosts, 6%. No formation energy was checked against a measurement. In r²SCAN+rVV10, and mostly in Mo and W dichalcogenides, a cell about twice as large moved formation energies and levels by 0.02 eV on average (under 1% of the mean energy or gap), though a shallow carrier's can move by 0.2. In that functional VASP repeated 49 formation energies to 0.02 eV on average (0.7% of their mean size), and 99 levels to under 0.01 eV (0.3% of the gap). In 59 cases from across this kind, a search with three times the starts found an HSE06 state that was over 0.1 eV lower (4% of a typical gap) at 10 of 195 charges, by up to 0.85 eV, though at none in a Mo or W dichalcogenide.", "definitions": "A defect counts as named while its guests stay near their sites and no other atom leaves its own by most of a bond. Other defects of the same atoms, such as swaps, weren't searched in full. Charge transition levels are thermodynamic, between the lowest shapes and spins found at each charge, and include the weakly screened energy of charging a sheet in vacuum. Of the band gaps, only the screened hybrid's and G₀W₀'s have that energy too, so a level just beyond another method's edge (a negative depth) can be inside a free sheet's gap. The screened hybrid's depths can be a few tenths of an eV too large, as its gap is mostly wider than G₀W₀'s and lacks spin–orbit coupling. A substrate or a dielectric would narrow the gap, and make donors and acceptors shallower. A carrier spreads over the cell if its mean weight on the outer half of the atoms is over 60% of that on all. A charge that is only such a carrier isn't counted, and a method that doesn't hold a charge has no value for its levels. A defect that is positive at mid-gap acts as a donor, and one that is negative as an acceptor, while a neutral one may still be a deep trap. There two charges are given where a level lies within 0.1 eV, and a neutral defect's spread carrier counts as given up. The screening length is 2π times the in-plane polarisability. One-electron levels are Kohn–Sham eigenvalues above that method's valence band, aligned by the far atoms with no charge correction. They're among the ten bands on either side of the last filled one, less those that spread over the cell. Without spin or spin–orbit coupling each holds two electrons. HSE06's solid reservoirs have r²SCAN+rVV10's cells, which are scaled to its own minimum unless they hold layers, chains or molecules. In a limit that is rich in one of the host's elements, the monolayer sets the other's, and no further compound is considered. A method in which the monolayer is unstable against its elements has no such limits. Heights count from the bent sheet, and nearest atoms are in Å from the defect's middle, with z along the normal. Moments are Hirshfeld's. A small v is a vacancy.", "notes": ["At the charge +2, r²SCAN+rVV10 didn't hold a further hole at the defect.", "In r²SCAN+rVV10 the level to the charge +1 lies well inside the valence band, and isn't listed.", "At the charge -2, r²SCAN+rVV10 didn't hold a further electron at the defect."], "host_values": {"lattice_constants_Å": {"HSE06": [3.276], "r²SCAN+rVV10": [3.299], "rev-vdW-DF2": [3.297]}, "bonds_in_HSE06_Å": {"Mo–S": [2.42]}, "band_gap_eV": {"HSE06": 1.29, "screened hybrid": 1.76, "r²SCAN+rVV10": 0.88, "rev-vdW-DF2": 0.9, "r²SCAN+rVV10 with spin–orbit coupling": 0.88}, "valence_band_from_the_vacuum_eV": {"HSE06": -6.16, "screened hybrid": -6.36, "r²SCAN+rVV10": -5.9, "rev-vdW-DF2": -5.94, "r²SCAN+rVV10 with spin–orbit coupling": -5.9}, "static_screening_length_in_r²SCAN+rVV10_Å": 46.4, "formation_energy_eV_per_formula_unit": {"HSE06": -2.77, "r²SCAN+rVV10": -2.63, "rev-vdW-DF2": -2.54}}, "formation_energy_when_neutral_eV": {"caution": "Some of these results are doubtful; see the notes after them.", "from graphite, H₂ gas and α-S": {"HSE06": 2.89, "r²SCAN+rVV10": 2.69, "rev-vdW-DF2": 2.66}, "on the two limits": "They are lower bounds, since a guest's own compounds with the host's elements may form first, which can raise them by several eV.", "Mo-rich, with C from graphite and H from H₂ gas": {"HSE06": 1.51, "r²SCAN+rVV10": 1.38, "rev-vdW-DF2": 1.39}, "S-rich, with C from graphite and H from H₂ gas": {"HSE06": 2.89, "r²SCAN+rVV10": 2.69, "rev-vdW-DF2": 2.66}, "notes_on_the_results": {"caution": ["A carrier spreads over the cell, so this value depends on the cell's size. In r²SCAN+rVV10 it moves by +0.06 eV from Γ to the zone's boundary."]}}, "charge_with_the_Fermi_level_at_mid_gap": {"HSE06": "-1", "screened hybrid": "-1", "r²SCAN+rVV10": "-1", "rev-vdW-DF2": "-1"}, "charges_stable_within_the_gap": {"HSE06": [0, -1], "screened hybrid": [0, -1]}, "charge_transition_levels": [{"transition": "(0/-1)", "caution": "Some of these results are doubtful; see the notes after them.", "from_the_vacuum_eV": {"HSE06": -5.69, "screened hybrid": -5.63, "r²SCAN+rVV10": -5.49, "rev-vdW-DF2": -5.53, "r²SCAN+rVV10 with spin–orbit coupling": -5.49}, "above_the_valence_band_eV": {"HSE06": 0.47, "screened hybrid": 0.73, "r²SCAN+rVV10": 0.41, "rev-vdW-DF2": 0.41, "r²SCAN+rVV10 with spin–orbit coupling": 0.41}, "below_the_conduction_band_eV": {"HSE06": 0.82, "screened hybrid": 1.03, "r²SCAN+rVV10": 0.47, "rev-vdW-DF2": 0.5, "r²SCAN+rVV10 with spin–orbit coupling": 0.46}, "notes_on_the_results": {"caution": ["A carrier spreads over the cell, so this is a shallow, band-like level whose depth is mostly set by the cell's size, above all in the screened hybrid. In r²SCAN+rVV10 it moves by -0.06 eV from Γ to the zone's boundary."]}}], "agreement_of_the_methods": "HSE06, r²SCAN+rVV10 and rev-vdW-DF2 agree on the sign of the formation energy from the elements, and span 0.23 eV, or 8% of the largest. HSE06, screened hybrid, r²SCAN+rVV10 and rev-vdW-DF2 agree on its charge at mid-gap. From the vacuum, the 4 functionals' (0/-1) levels span 0.20 eV, or 16% of HSE06's gap.", "states": [{"charge": 0, "method": "HSE06", "net_spin_μB": 1, "structure": "One C lies 0.45 Å inwards from a site of S, with 1 H at 1.09 Å and 3 Mo at 2.13 Å. One H lies 0.64 Å outwards from a site of S, with 1 C at 1.09 Å.", "largest_moments_μB": ["Mo 0.08", "Mo 0.08", "Mo 0.08"], "Bader_charges_e": ["C -0.89", "H +0.07"], "holes_spread_over_the_cell": 1, "one_electron_levels_in_the_gap_eV": {"HSE06": [], "r²SCAN+rVV10 with spin–orbit coupling": []}, "nearest_atoms": ["C 0.00 0.00 1.01", "H 0.00 0.00 2.10", "Mo 1.58 0.91 -0.09", "Mo 0.00 -1.83 -0.09", "Mo -1.58 0.91 -0.09", "S 0.00 0.00 -1.67", "S 1.61 -2.78 1.46", "S 1.61 2.78 1.46", "S -3.21 0.00 1.46", "S -1.60 -2.78 1.46", "S -1.60 2.78 1.46", "S 3.21 0.00 1.46"]}, {"charge": -1, "method": "HSE06", "net_spin_μB": 0, "structure": "One C lies 0.44 Å inwards from a site of S, with 1 H at 1.09 Å and 3 Mo at 2.13 Å. One H lies 0.65 Å outwards from a site of S, with 1 C at 1.09 Å.", "Bader_charges_e": ["C -0.88", "H +0.05"], "one_electron_levels_in_the_gap_eV": {"HSE06": [], "r²SCAN+rVV10 with spin–orbit coupling": []}, "charge_correction_eV": 0.69, "nearest_atoms": ["C 0.00 0.00 1.02", "H 0.00 0.00 2.11", "Mo 1.58 0.91 -0.08", "Mo 0.00 -1.83 -0.09", "Mo -1.58 0.91 -0.09", "S 0.00 0.00 -1.67", "S 1.60 -2.78 1.47", "S 3.21 0.00 1.47", "S 1.61 2.78 1.47", "S -1.60 2.78 1.47", "S -3.21 0.00 1.47", "S -1.60 -2.78 1.47"]}], "lowest_neutral_shapes_of_the_search": [{"method": "r²SCAN+rVV10, roughly, in the small cell", "above_the_lowest_eV": 0.0, "net_spin_μB": 1, "structure": "One C lies 0.46 Å inwards from a site of S, with 1 H at 1.09 Å and 3 Mo at 2.14 Å. One H lies 0.63 Å outwards from a site of S, with 1 C at 1.09 Å."}, {"method": "r²SCAN+rVV10, roughly, in the small cell", "above_the_lowest_eV": 1.9, "net_spin_μB": 1, "structure": "One C lies 0.58 Å inwards from a site of S, with 3 Mo at 2.03, 2.06 and 2.08 Å. One H lies 1.26 Å beyond the sheet's outer plane of atoms, in line with a site of S along the normal, with 1 S at 1.36 Å."}, {"method": "r²SCAN+rVV10, roughly, in the small cell", "above_the_lowest_eV": 2.06, "net_spin_μB": 1, "structure": "One C lies 1.00 Å inwards from a site of S, with 1 S at 2.01 Å and 3 Mo at 2.04 and 2.08 (×2) Å. One H lies 1.25 Å beyond the sheet's outer plane of atoms, in line with a site of S along the normal, with 1 S at 1.36 Å."}], "run_times": ["r²SCAN+rVV10 single point in our DFT code (48 atoms): 20 s on 4 vCPUs (AMD EPYC).", "r²SCAN+rVV10 rough relaxations of the search, up to eight in turn, in our DFT code, 15 runs (49 atoms): 44 to 1,368 s each on 4 vCPUs (AMD EPYC 9755).", "relaxations with a learned potential, and not DFT (49 atoms): 3 s on one shared H100.", "r²SCAN+rVV10 single point in our DFT code, 4 runs (108 to 109 atoms): 31 to 152 s each on 16 vCPUs (AMD EPYC, AMD EPYC 9755).", "r²SCAN+rVV10 relaxation in our DFT code, 9 runs (109 atoms): 106 to 364 s each on 16 vCPUs (AMD EPYC 9755, Intel Xeon 6975P-C).", "HSE06 single point in our DFT code (108 atoms): 15 s on one H200.", "HSE06 relaxation in our DFT code, 2 runs (109 atoms): 20 to 21 s each on one H100.", "HSE06 search for a lower electronic state in our DFT code, 2 runs (109 atoms): 47 to 59 s each on one H100.", "r²SCAN+rVV10 search for a lower electronic state in our DFT code, 2 runs (109 atoms): 444 to 654 s each on 16 vCPUs (AMD EPYC 9755, Intel Xeon 6975P-C).", "screened hybrid single point in our DFT code (108 atoms): 25 s on one H200.", "screened hybrid single point with a search for a lower electronic state in our DFT code, 2 runs (109 atoms): 50 to 115 s each on one H100.", "rev-vdW-DF2 single point in our DFT code (108 atoms): 54 s on 16 vCPUs (Intel Xeon).", "rev-vdW-DF2 relaxation with a search for a lower electronic state in our DFT code, 2 runs (109 atoms): 138 to 372 s each on 16 vCPUs (AMD EPYC 9755).", "r²SCAN+rVV10 spin–orbit single point in our DFT code (108 atoms): 10 s on one H200.", "r²SCAN+rVV10 spin–orbit single point with a search for a lower electronic state in our DFT code, 2 runs (109 atoms): 25 to 73 s each on one H100."]}